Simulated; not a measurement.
{"formula": "Ba5In2As", "space_group": "I4/mcm", "property": "relaxed structure and formation energy", "method": {"name": "r²SCAN", "program": "dft", "known_error": "On alloys and other crystals with few anions or none in our tests, it missed measured formation enthalpies by 0.05 eV per atom and volumes by 1.5% on average. Its competing phases and elements may have used any of our builds. Put on one zero, their energies agreed within 0.13 meV per atom in nine of ten, but about one magnetic run in fifty ended in another state."}, "notes": ["A learned potential took the relaxation's first steps, and DFT finished it. No distortion of lower symmetry was looked for, except any that an order of spins or orbitals brings, so the crystal may be unstable against one.", "The hull is built from a list of measured and predicted phases of these elements, in the same method. Most of those were relaxed by a learned potential and then loosely by DFT, which in a few left the potential's cell as it was.", "The states at the Fermi level are averaged over about 0.1 eV.", "A label such as Ba1 counts that element's sites, in the structure's order.", "Our list of phases has no other structure of this formula, so none was compared."], "caution": "Some of these results are doubtful; see the notes after them.", "structure": {"cell": {"a": 8.843, "c": 16.882}, "sites": [["Ba", "4c", 0, 0, 0], ["Ba", "16l", 0.1764, 0.6764, 0.1519], ["In", "8h", 0.3852, 0.8852, 0], ["As", "4a", 0, 0, 0.25]], "relaxed_in": "r²SCAN", "before_relaxation": {"source": "a guess, made by putting other elements into a known structure and scaling its cell", "space_group": "I4/mcm", "cell": {"a": 8.95, "c": 16.492}, "sites": [["Ba", "4c", 0, 0, 0], ["Ba", "16l", 0.1762, 0.6762, 0.1419], ["In", "8h", 0.3958, 0.8958, 0], ["As", "4a", 0, 0, 0.25]]}}, "values": {"formation_energy_eV_per_atom": -0.671, "energy_above_hull_meV_per_atom": 70, "cohesive_energy_eV_per_atom": 2.9, "band_gap_eV": 0.0, "states_at_fermi_level_per_eV_per_atom": 0.59, "unenhanced_sommerfeld_coefficient_mJ_per_K2_per_mol_of_atoms": 1.4, "density_g_per_cm3": 4.99, "volume_Å3_per_atom": 41.26, "magnetic_order": "ferromagnetic", "kind_of_order_is_decided_in_this_method": false, "net_moment_μB_per_formula_unit": 0.33, "dimensions_of_bonding": 3, "is_polar": false, "nearest_neighbours_Å": {"In–In": 2.87, "Ba–In": 3.55, "Ba–As": 3.66}, "neighbours": {"Ba1": "4 In at 3.55 Å, 8 Ba at 4.15 Å and 2 As at 4.22 Å", "Ba2": "2 As at 3.66 Å, 3 In (1 at 3.66 and 2 at 3.67 Å) and 3 Ba (1 at 3.79 and 2 at 4.15 Å)", "In": "1 In at 2.87 Å and 8 Ba (2 at 3.55, 2 at 3.66 and 4 at 3.67 Å)", "As": "10 Ba (8 at 3.66 and 2 at 4.22 Å)"}, "lowest_mixture_of_other_formulas": [{"formula": "Ba28In11", "space_group": "Imm2", "share_of_atoms": 0.419, "formation_energy_eV_per_atom": -0.395, "structure_is_by_analogy": true}, {"formula": "Ba20As13", "space_group": "Fdd2", "share_of_atoms": 0.317, "formation_energy_eV_per_atom": -1.331, "structure_is_from": "the Materials Project"}, {"formula": "BaIn", "space_group": "Cmcm", "share_of_atoms": 0.264, "formation_energy_eV_per_atom": -0.579, "structure_is_from": "the Materials Project"}], "energy_above_that_mixture_meV_per_atom": 70}, "notes_on_the_results": {"notes": ["The formation energy is relative to bcc Ba, tetragonal In and black As (not its usual form).", "The magnetic order is undecided, since the lowest states are too close to rank with confidence. DFT often gives a metal weak moments that the real one lacks, so this one's may not be real."]}, "run_times": {"relaxation_and_ground_state": ["The learned potential PET-MAD, first guess at the structure, which DFT may not use (16 atoms): 14 s on 4 vCPUs (AMD EPYC).", "r²SCAN single point, 2 runs (16 atoms): 30 s (75 k-points, light settings) and 35 s (16 k-points, spin-polarised) on 4 vCPUs (Intel Xeon).", "r²SCAN single point, 7 runs (16 atoms, 75 k-points, spin-polarised, light settings): 7 to 79 s each on 16 vCPUs, summing to 5.0 min.", "r²SCAN relaxation, 6 runs (16 atoms): from 10 s (147 k-points, 4 steps) to 75 s (75 k-points, spin-polarised, 7 steps) on 16 vCPUs, summing to 3.9 min.", "r²SCAN single point with band energies (16 atoms, 147 k-points, bands at 61 k-points, spin-polarised): 70 s on 16 vCPUs (AMD EPYC).", "Together these used 2.8 vCPU-hours."]}}